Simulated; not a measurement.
{"formula": "ZrTaC2", "space_group": "R-3m", "property": "Raman spectrum", "method": {"name": "harmonic modes at Γ, from force constants by perturbation theory in r²SCAN", "program": "The DFT code, with our own scripts for the modes and their symmetries", "known_error": "In our tests on 8 metals, half of 23 measured Raman lines were met within 2.1%, but three were 13 to 15% off."}, "notes": ["Only a few kinds of bond are examined in naming a mode's motion, so it may also stretch others.", "The lines' areas aren't calculated.", "The k-points can move a metal's low modes far: in our tests a denser mesh raised one by half in one metal, and made a large imaginary one real in another.", "The values leave out spin–orbit coupling."], "caution": "Some of these results are doubtful; see the notes after them.", "values": {"lines_allowed_by_symmetry": 2, "strongest_line_cm-1": null, "strongest_line_percent_of_area": null, "strongest_line_efficiency_1e-9_per_cm_per_sr": null, "total_efficiency_1e-9_per_cm_per_sr": null, "lines": [{"frequency_cm-1": 584, "symmetry": "Eg", "kinetic_energy_and_motion": "C 100%; stretches Ta–C and Zr–C"}, {"frequency_cm-1": 697, "symmetry": "A1g", "kinetic_energy_and_motion": "C 100%; stretches Zr–C and Ta–C"}], "optical_modes_by_where_symmetry_allows_them": {"Raman": "A1g + Eg", "infrared": "2A2u + 2Eu"}}, "structure": {"cell": {"a": 3.23, "c": 15.917}, "sites": [["Zr", "3a", 0, 0, 0], ["Ta", "3b", 0, 0, 0.5], ["C", "6c", 0, 0, 0.2452]], "relaxed_in": "r²SCAN", "starting_structure": "a calculated one from the Materials Project"}, "ground_state": {"method": "r²SCAN", "program": "dft", "energy_above_hull_meV_per_atom": 0, "magnetic_order": "none"}, "notes_on_the_results": {"notes": ["In r²SCAN the crystal has no gap, so any laser would be in resonance.", "A separate calculation of its harmonic spectrum, by frozen waves, found no imaginary mode at its own wavevectors."]}, "run_times": {"this_property": ["r²SCAN DFPT Γ-point phonons with their ground state (4 atoms, 4,000 k-points): 5.7 min on 16 vCPUs (AMD EPYC)."]}}